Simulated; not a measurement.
{"formula": "Sc4SiCBi", "space_group": "Cmcm", "property": "electric field gradients and quadrupole couplings", "method": {"name": "r²SCAN", "program": "dft", "known_error": "In our tests on 74 crystals, 83 quadrupole couplings of various elements lay typically 10% from the measured ones, and within 25% four times in five, though small ones can be far off."}, "notes": ["The gradients are for atoms at rest. Vzz is the tensor's principal value of largest size. A coupling is the size of eQVzz/h, for the isotope's tabulated quadrupole moment Q (Stone, IAEA, INDC(NDS)-0833, 2021, and for Bi arXiv:2503.19488). A site's number counts its element's sites in the structure's order. The gradients are calculated with harder PAW data than usual, which can change the gradients at elements other than Bi by about a tenth.", "Spin–orbit coupling is left out, which can move the gradients at and beside Bi. In our tests it moved some heavy elements' by next to nothing, and Bi's in Bi₂Se₃ by over half."], "caution": "Some of these results are doubtful; see the notes after them.", "structure": {"cell": {"a": 6.236, "b": 14.572, "c": 6.252}, "sites": [["Sc", "4c", 0, 0.0869, 0.25], ["Sc", "4c", 0, 0.4002, 0.25], ["Sc", "8d", 0.25, 0.25, 0], ["Si", "4c", 0, 0.8867, 0.25], ["C", "4c", 0, 0.2459, 0.25], ["Bi", "4c", 0, 0.6011, 0.25]], "relaxed_in": "r²SCAN", "starting_structure": "a calculated one from the Alexandria database"}, "values": {"sites": {"Sc1": {"Vzz_1e21_V_per_m2": -6.39, "asymmetry": 0.13, "isotope": "45Sc", "quadrupole_coupling_size_MHz": 34.0, "highest_NQR_line_MHz": 7.27}, "Sc2": {"Vzz_1e21_V_per_m2": -6.27, "asymmetry": 0.18, "isotope": "45Sc", "quadrupole_coupling_size_MHz": 33.4, "highest_NQR_line_MHz": 7.13}, "Sc3": {"Vzz_1e21_V_per_m2": -12.0, "asymmetry": 0.25, "isotope": "45Sc", "quadrupole_coupling_size_MHz": 63.7, "highest_NQR_line_MHz": 13.6}, "Si": {"Vzz_1e21_V_per_m2": -1.6, "asymmetry": 0.04}, "C": {"Vzz_1e21_V_per_m2": 0.59, "asymmetry": 0.07}, "Bi": {"Vzz_1e21_V_per_m2": -14.6, "asymmetry": 0.28, "Vzz_axis": "along b (towards a neighbouring Sc)", "isotope": "209Bi", "quadrupole_coupling_size_MHz": 149, "highest_NQR_line_MHz": 24.7}}}, "ground_state": {"method": "r²SCAN", "program": "dft", "energy_above_hull_meV_per_atom": 38, "magnetic_order": "none"}, "notes_on_the_results": {"notes": ["By Löwdin's projections, Bi's p orbital along the axis of Vzz holds 1.37 electrons, and the two across it 1.34 each on average. These counts move charge from anions to cations, so they compare only between sites with like neighbours, and to about 0.03 electron. In our tests an imbalance of under 0.2 electron followed the gradient poorly.", "At Sc1, Sc2, Sc3, Si and C, a coarser mesh of k-points may change the gradient by up to a quarter, or by 0.04 × 10²¹ V/m² where it is small."]}, "run_times": {"this_property": ["r²SCAN single point with electric field gradients, 2 runs (14 atoms, 800 eV cutoff): 26 s (320 k-points) and 38 s (600 k-points) on 16 vCPUs (AMD EPYC).", "r²SCAN single point (14 atoms, 320 k-points): 15 s on 16 vCPUs (AMD EPYC).", "Together these used 21 vCPU-minutes."]}}